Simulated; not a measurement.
{"material": "A free film of polar orthorhombic (Pmn2₁) HfO2 with (100) faces, 8 layers of cations thick, at its crystal's own lattice, with 2 × (H2O taken up) on each face of the cell", "series": ["A free film of polar orthorhombic (Pmn2₁) HfO2 with (100) faces, 8 layers of cations thick, at its crystal's own lattice, with both faces ended alike. What changes is the ending.", "A free film of HfO2 with faces that come from the fluorite cube's {110}, 8 layers of cations thick, at its crystal's own lattice, with 2 × (H2O taken up) on each face of the cell. What changes is the phase and its face.", "A free film of polar orthorhombic (Pmn2₁) HfO2 with (100) faces, 8 layers of cations thick, at its crystal's own lattice, with n × (H2O taken up) on each face of the cell. What changes is the number n."], "method": "Plane-wave PAW DFT in VASP 6.6.1, with static nuclei and a 600 eV cutoff, on a neutral periodic film of Hf16O36H8 with 14 Å of vacuum and a dipole correction. It was cut from the crystal's r²SCAN+rVV10 structure (indexed on a cell of 3.406, 5.131 and 3.787 Å at 90.0°, 90.0° and 90.0°), with a face of 5.131 × 7.575 Å at 90.0°. Energies are on a 2×1 k-mesh that is shifted off Γ. Levels are on a 2×2 one with Γ, which can miss a band's edge, and so are HSE06's energies, as differences from r²SCAN+rVV10's. One-shot HSE06 is HSE06's energy and levels on r²SCAN+rVV10's orbitals, without self-consistency. There is no vibrational energy, substrate or electrode. The learned potential PET-MAD, with an electrostatic term of ours, relaxed 937 arrangements of a face on 2 cuts of the crystal, with the inside held, and then 76 whole films. With its steps, r²SCAN+rVV10 relaxed 3 structures, and this is the lowest that keeps the phase. The others ended +0.12 and +0.15 eV from it. No larger cell was searched, and no other phase unless the film fell into it. Every atom was free, with no symmetry. The other functionals' values are single points on that structure and on its crystal's. By our own marks, a film keeps its phase if at most a twentieth of its middle layers' bonds break, as few are new, and as vectors they lie within 0.35 Å of the crystal's on average. A bond that moves by over 1.2 Å counts as broken.", "known_errors": ["r²SCAN+rVV10's adsorption energies of water, with no vibrations, against 10 heats measured on oxides' powders: 39% off on average (our mark is 25%), and 10 are too large in size; the changes between them are 59% off (mark 50%), and 26 of 33 go the right way. This missed our marks.", "r²SCAN+rVV10's adsorption energies of water and ammonia, with no vibrations, against 6 from thermal desorption off single faces of TiO2 and MgO: 24% off on average (our mark is 25%), and 5 are too large in size; the changes between them are 40% off (mark 50%), and 6 of 6 go the right way. This met our marks.", "r²SCAN+rVV10's surface energies with water, against 7 measured on powders: 62% off on average (our mark is 25%), and 0 are too large in size; the changes between them are 92% off (mark 50%), and 13 of 17 go the right way. This missed our marks.", "The crystals' ionisation energies in HSE06, one-shot or self-consistent, against 9 from photoemission on oxides and GaN: 7% off on average (our mark is 10%), and 3 are too large in size; the changes between them are 71% off (mark 50%), and 24 of 27 go the right way. This missed our marks.", "A search with twice the effort, from another seed, found a lower form, by over 0.02 J/m², in 3 of 34 films with an ending or moved ions that keep their phase. The largest gain was 0.09 J/m², or 8% of their mean surface energy.", "The records give the forms so found, but a film with no such start may have missed as much.", "With hydrogen on the faces, the levels depend on which of several nearly tied arrangements is lowest. In 33 of our first 94 watered films with several forms, those within 0.1 eV of each other differed by over 0.5 eV in the vacuum's step, and by up to 1.9 eV, or 30% of an ionisation energy.", "In PBEsol, Quantum ESPRESSO's energies for each area differ from VASP's by 1.1% on average, in 82 of our bare films.", "On average over the 348 of our bare HfO2 films that had both, one-shot HSE06 differs from self-consistent HSE06 by 0.3% in the energy for each area, +0.05 eV (+0.6%) in the ionisation energy and +0.13 eV (+2.5%) in the gap.", "Another code, our DFT code, with its own PAW files, puts the polar, antipolar and tetragonal crystals' r²SCAN+rVV10 energies over the monoclinic's within 2.1 meV per cation of VASP's, and within 3.5%."], "doubts": ["Some of these results are doubtful; see the notes after them."], "thickness_at_the_crystal's_density_nm": 1.36, "r²SCAN+rVV10_phase": "Of the 84 bonds that its middle has as cut, it has broken 0, and it has made 0 new. As vectors they lie 0.04 Å from the crystal's. The coordination there is 6.7. So it keeps its phase.", "energies": {"about": "The film's energy over that of its crystal and the gases, for the area of its two faces, so it's their mean. The cell takes up 4 H2O, as free molecules at 0 K.", "surface_energy_J_per_m2": {"r²SCAN+rVV10": 0.43, "r²SCAN": 0.283, "PBEsol": 0.278, "LDA": 0.239, "one-shot HSE06": 0.267, "spread_as_percent_of_the_main_value": 44}, "the_compound's_usual_phase": "monoclinic (P2₁/c)", "the_film's_energy_over_that_phase's_crystal_and_the_gases_meV_per_cation": {"r²SCAN+rVV10": 240.4, "r²SCAN": 210.8, "PBEsol": 199.3, "LDA": 173.4, "one-shot HSE06": 217.2}, "its_own_crystal's_part_of_that_meV_per_cation": {"r²SCAN+rVV10": 109.9, "r²SCAN": 125.0, "PBEsol": 115.1, "LDA": 101.0, "one-shot HSE06": 136.2}, "coverage": "5.15 × (H2O taken up) per nm²", "energy_of_the_change_from_the_bare_film_eV": {"for": "each (H2O taken up)", "r²SCAN+rVV10": -2.145, "r²SCAN": -2.021, "PBEsol": -1.888, "LDA": -2.212, "one-shot HSE06": -1.877, "methods_agree_on_the_sign": "yes"}}, "r²SCAN+rVV10_stress": {"about": "The film's stress beyond its crystal's, as the mean of its two faces. It's positive where a face would shrink, and x is along the cell's first axis.", "surface_stress_N_per_m": {"xx": -1.19, "yy": 2.0, "xy": -0.02}}, "r²SCAN+rVV10_polarisation": {"cations'_mean_shift_against_the_anions_along_x_y_and_the_normal_A": {"in_the_crystal": [0.0, 0.314, 0.0], "in_the_film's_middle": [0.001, 0.312, 0.0]}, "about_that_shift": "The film's is the crystal's, plus the mean change in each middle cation's offset from the centre of the 8 anions that are its nearest in the unstrained crystal.", "that_shift_in_the_middle_along_the_crystal's_as_percent_of_it": 99}, "levels_eV": {"the_top's_vacuum_over_the_bottom's": {"r²SCAN+rVV10": 0.01, "r²SCAN": 0.01, "PBEsol": 0.01, "LDA": 0.01}, "about_the_edges": "Against the vacuum beside each face. The film's own edges are its last filled and first empty levels, wherever in the film they lie. The crystal's edges are those of the bulk, placed by the mean potential at the middle layers' cations, so they leave out surface states and confinement.", "the_film's_own_edges": {"r²SCAN+rVV10": {"top": {"ionisation_energy": 7.0, "electron_affinity": 2.53}, "bottom": {"ionisation_energy": 6.99, "electron_affinity": 2.52}, "gap": 4.47}, "one-shot HSE06": {"top": {"ionisation_energy": 7.76, "electron_affinity": 2.05}, "bottom": {"ionisation_energy": 7.75, "electron_affinity": 2.04}, "gap": 5.71}}, "the_crystal's_edges": {"r²SCAN+rVV10": {"top": {"ionisation_energy": 6.92, "electron_affinity": 2.65}, "bottom": {"ionisation_energy": 6.91, "electron_affinity": 2.64}, "gap": 4.27}, "one-shot HSE06": {"top": {"ionisation_energy": 7.68, "electron_affinity": 2.17}, "bottom": {"ionisation_energy": 7.67, "electron_affinity": 2.17}, "gap": 5.51}}, "change_in_the_crystal's_ionisation_energy_from_the_bare_film_as_the_faces'_mean": {"r²SCAN+rVV10": 1.17, "one-shot HSE06": 1.17, "methods_agree_on_the_sign": "yes"}}, "r²SCAN+rVV10_structure": {"about": "Coordinations are Hoppe's effective ones, with their weighted bond lengths. An anion's charge is Bader's, with its hydrogens'. A face's anions are those down to 1.2 Å under its outer layer of cations.", "space_group_within_0.05_A": "P1", "its_cut_leaves_two_like_faces": true, "the_crystal": {"coordination": 6.7, "bond_A": 2.128, "bader_charge_e": 2.66, "anions": ["4 O on 3 cations at 2.09 Å, -1.31 e", "4 O on 4 cations at 2.19 Å, -1.34 e"]}, "layers_of_cations_from_the_top": {"coordination": [5.7, 6.8, 6.7, 6.7, 6.7, 6.7, 6.8, 5.7], "bond_A": [2.077, 2.131, 2.131, 2.128, 2.128, 2.131, 2.132, 2.077], "bader_charge_e": [2.64, 2.67, 2.66, 2.66, 2.66, 2.66, 2.67, 2.64]}, "spacings_between_them_A": [1.621, 1.737, 1.681, 1.724, 1.681, 1.738, 1.62], "their_changes_from_the_crystal's_percent": [-4.8, 2.0, -1.3, 1.3, -1.3, 2.1, -4.9], "each_face's_anions_and_any_foreign_ones_inside": {"top": ["2 O on 3 cations at 2.10 Å, -1.32 e", "2 OH on 1 cation at 1.97 Å, -0.66 e", "2 OH on 2 cations at 2.16 Å, -0.69 e"], "bottom": ["2 O on 3 cations at 2.10 Å, -1.32 e", "2 OH on 1 cation at 1.97 Å, -0.66 e", "2 OH on 2 cations at 2.17 Å, -0.69 e"]}, "cell_A": [[5.131, 0.0, 0.0], [0.0, 7.575, 0.0], [0.0, 0.0, 31.0]], "fractional_positions": {"H": "0.7124 0.1612 0.7749; 0.7459 0.6032 0.7659; 0.1214 0.4483 0.7221; 0.1501 0.9421 0.7220; 0.8538 0.1933 0.2784; 0.8843 0.6991 0.2784; 0.2538 0.8506 0.2350; 0.2890 0.4140 0.2251", "O": "0.7175 0.2554 0.7543; 0.7976 0.7096 0.7512; 0.0455 0.9464 0.6963; 0.0715 0.4046 0.6941; 0.5400 0.0080 0.6895; 0.5560 0.5098 0.6872; 0.9429 0.6915 0.6394; 0.9304 0.1821 0.6370; 0.4431 0.7618 0.6360; 0.4406 0.2586 0.6355; 0.5540 0.5115 0.5833; 0.0657 0.4380 0.5830; 0.5550 0.0103 0.5823; 0.0690 0.9330 0.5823; 0.4485 0.7604 0.5279; 0.4478 0.2622 0.5277; 0.9347 0.1850 0.5275; 0.9319 0.6839 0.5275; 0.0720 0.9329 0.4730; 0.0686 0.4359 0.4729; 0.5555 0.0105 0.4728; 0.5553 0.5120 0.4725; 0.9344 0.1827 0.4183; 0.4484 0.2599 0.4182; 0.9381 0.6883 0.4173; 0.4495 0.7617 0.4171; 0.5632 0.5081 0.3650; 0.5599 0.0117 0.3644; 0.0738 0.4312 0.3635; 0.0594 0.9428 0.3609; 0.4464 0.7595 0.3133; 0.4649 0.2575 0.3108; 0.9315 0.6535 0.3064; 0.9602 0.1992 0.3039; 0.2011 0.9573 0.2495; 0.2873 0.5068 0.2461", "Hf": "0.7143 0.2602 0.6907; 0.7186 0.7652 0.6904; 0.2604 0.0154 0.6384; 0.2681 0.5144 0.6382; 0.7405 0.7643 0.5824; 0.7388 0.2640 0.5821; 0.2632 0.5148 0.5281; 0.2657 0.0140 0.5280; 0.7383 0.2644 0.4725; 0.7405 0.7642 0.4723; 0.2654 0.5140 0.4183; 0.2629 0.0143 0.4180; 0.7351 0.7642 0.3622; 0.7439 0.2650 0.3620; 0.2846 0.0152 0.3100; 0.2890 0.5093 0.3097"}}, "notes_on_the_results": {"doubts": ["The bare film that its change counts from is only metastable, 0.07 J/m² over one that has left the phase, in r²SCAN+rVV10."]}, "run_times": ["a crystal's r²SCAN+rVV10 relaxation in VASP, with steps from PET-MAD (12 atoms): 437 s on 8 vCPUs (AMD EPYC).", "a search of the faces with the learned potential PET-MAD, 8 runs (48 to 60 atoms): 175 to 523 s each on 16 vCPUs (AMD EPYC, Intel Xeon).", "a film's r²SCAN+rVV10 relaxation in VASP, with steps from PET-MAD, 8 runs (48 to 60 atoms): 299 to 2,272 s each on 16 vCPUs (AMD EPYC, Intel Xeon).", "relaxations with the learned potential PET-MAD, 3 runs (48 to 60 atoms): 38 to 68 s each on 8 vCPUs (AMD EPYC).", "a film's single points in VASP, in r²SCAN+rVV10, r²SCAN, PBEsol and the LDA, with Bader's charges by critic2, 2 runs (48 to 60 atoms): 534 to 806 s each on 16 vCPUs (AMD EPYC, Intel Xeon).", "a film's one-shot HSE06 single point in VASP, after one in r²SCAN+rVV10, 2 runs (48 to 60 atoms): 617 to 900 s each on 16 vCPUs (AMD EPYC).", "a crystal's single points in VASP, in r²SCAN+rVV10, r²SCAN, PBEsol and the LDA, with Bader's charges by critic2, 2 runs (12 atoms): 190 to 302 s each on 8 vCPUs (AMD EPYC).", "a crystal's one-shot HSE06 single point in VASP, after one in r²SCAN+rVV10, 3 runs (12 atoms): 135 to 163 s each on 8 vCPUs (AMD EPYC).", "a crystal's r²SCAN+rVV10 relaxation in VASP, with steps from PET-MAD (12 atoms): 473 s on 16 vCPUs (AMD EPYC).", "a crystal's single points in VASP, in r²SCAN+rVV10, r²SCAN, PBEsol and the LDA, with Bader's charges by critic2 (12 atoms): 176 s on 16 vCPUs (AMD EPYC).", "a film's HSE06 single point in VASP, after one in r²SCAN+rVV10 (48 atoms): 3,981 s on 32 vCPUs (AMD EPYC).", "a crystal's HSE06 single point in VASP, after one in r²SCAN+rVV10 (12 atoms): 1,035 s on 32 vCPUs (AMD EPYC).", "a molecule's r²SCAN+rVV10 relaxation in VASP, and its single points in the other functionals (3 atoms): 457 s on 16 vCPUs (AMD EPYC)."]}